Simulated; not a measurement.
{"formula": "BeBr2", "space_group": "Ibam", "property": "relaxed structure and ground state", "method": {"name": "r²SCAN+rVV10", "program": "dft", "in_general": "The crystal is relaxed with density functional theory in a plane-wave PAW code, using r²SCAN+rVV10, with spin. That is r²SCAN, a meta-GGA functional, with the nonlocal rVV10 term for dispersion forces. DFT starts from a learned potential's guess (PET-MAD or PET-OMat) where that lies near the starting structure, and from the starting structure too where the guess goes far. A few collinear magnetic orders are tried wherever a moment survives, and the relaxation keeps the starting symmetry unless such an order lowers it. All this is at 0 K, for perfectly ordered crystals, without zero-point energy, spin–orbit coupling or a Hubbard U."}, "values": {"volume_Å3_per_atom": 26.17, "density_g_per_cm3": 3.57, "formation_energy_eV_per_atom": -1.137, "cohesive_energy_eV_per_atom": 3.42, "band_gap_eV": 5.84, "least_direct_gap_eV": 6.0, "magnetic_order": "none"}, "structure": {"cell": {"a": 5.492, "b": 10.362, "c": 5.52}, "sites": [["Be", "4a", 0, 0, 0.25], ["Br", "8j", 0.2185, 0.1162, 0]], "relaxed_in": "r²SCAN+rVV10", "starting_structure": "a measured one from the Crystallography Open Database", "before_relaxation": {"space_group": "Ibam", "cell": {"a": 5.569, "b": 10.405, "c": 5.543}, "sites": [["Be", "4a", 0, 0, 0.25], ["Br", "8j", 0.2142, 0.115, 0]]}}, "measured": ["Measured at an unlisted temperature: a = 5.569 Å, b = 10.405 Å and c = 5.543 Å (Zhurnal Neorganicheskoi Khimii 45, 1619, 2000; COD 1526850). The relaxed volume is 2.2% smaller. In the measured cell, the relaxed fractional coordinates put every atom within 0.03 Å of its measured place."], "notes_on_the_results": {"notes": ["Relaxed BeBr₂: space group Ibam, 6 atoms in the primitive cell, 26.17 Å³ per atom, 3.57 g/cm³", "Neighbours: Be has 4 Br at 2.19 Å [BeBr₄ tetrahedron, angles 102 to 114°]. Br has 2 Be at 2.19 Å (78° apart). The shortest Be–Be distance is 2.76 Å.", "The strongest bonds, judged by their lengths, form chains, and the shortest contact between those is Br–Br at 3.90 Å.", "Formation energy: −1.137 eV per atom, from hcp Be (space group P6_3/mmc) and solid Br₂ (space group Cmce).", "Magnetism: no moments survive from a start with parallel spins.", "Band gap (r²SCAN+rVV10): 5.84 eV, indirect, from a point near k = (0.53, 0, 0) to Γ. The least direct gap is 6.00 eV, at Γ. Here k is in the reciprocal axes of the conventional cell."]}, "run_times": {"this_calculation": ["r²SCAN+rVV10 single point (6 atoms, 72 k-points, spin-polarised): 5 s on 4 vCPUs (AMD EPYC).", "r²SCAN+rVV10 relaxation (6 atoms, 72 k-points, 8 steps): 9 s on 4 vCPUs (AMD EPYC).", "r²SCAN+rVV10 relaxation (6 atoms, 245 k-points, 2 steps): 4 s on 16 vCPUs (AMD EPYC).", "r²SCAN+rVV10 single point with band energies, 2 runs (6 atoms, 72 k-points): 5 s (bands at 12 k-points) and 6 s (bands at 81 k-points) on 4 vCPUs (AMD EPYC).", "Together these used 2.7 vCPU-minutes."]}}